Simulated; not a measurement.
{"material": "amorphous SiO₂/largely crystalline HfO₂ with an oxide layer of 75% Pb and 25% Ta", "family": "dipole layers between amorphous silica and largely crystalline hafnia", "design": {"dopant": "Pb", "codopant": "Ta", "share": 25}, "added_cations_1e14_per_cm2": {"Pb": 5.44, "Ta": 1.81}, "method": "Learned potentials made this structure. NEP89 quenched the two films, and PET-MAD relaxed them, and then, with every mass set to 25 u, melted the middle of the stack at 5000 K, held it at 3200 K for 4.5 ps, cooled it to 1400 K in 9 ps and then to 100 K, and relaxed it. r²SCAN at 500 eV (PAW, Γ point, dipole correction) then relaxed it for up to 12 steps, towards 0.12 eV/Å. Atoms tagged 0 stayed where the potentials put them, and those tagged 2 moved as one body. The undoped stacks' and crystalline oxides' values were calculated beforehand in the DFT code, with the same PAW files. A threshold shift is the vacuum step of a blank, which is the same stack with a layer of HfO₂, less this stack's.", "check_against_measurements": "This method missed its check: for six elements, differences between mean shifts were 0.32 V off, where 0.25 was allowed and predicting no change gives 0.44. That supports a large change's direction, and not its size. The other quantities are unchecked. No measured shift was compared for Pb.", "limits": "There is no silicon channel, gate metal or fixed charge, and the layer was put at the interface by hand. The potentials have no explicit long-range electrostatics. PET-MAD's energies favour large dipoles more than r²SCAN's do, so it probably exaggerates differences between layers. The slab's free faces can set its gap. The melt's height is fixed by an assumed volume for each oxide, which the added thickness mostly repeats.", "note": "This is one small glass. Its step scatters from glass to glass by 0.6 to 1.2 V, depending on the layer, so only the mean of many is a prediction. A state's shares are as the DFT code divides it among the atoms, and another division would give other shares.", "zero_of_the_shifts": "The blank only adds HfO₂ to HfO₂, which should shift nothing, yet its vacuum step lies 0.26 ± 0.05 V from that of the stack with no layer, for an unknown cause. So the zero of these shifts is unsure by about that much, and those from the blank were mostly more negative than the measured ones.", "threshold_shift_of_all_cells_V": {"mean": -0.718, "standard_error": 0.073, "cells": 128, "mean_from_the_stack_with_no_layer": -0.453}, "r2SCAN": {"vacuum_step_hafnia_less_silica_eV": -0.948, "slab_gap_eV": 3.673, "highest_filled_state_shares": {"Si": 0.03, "O": 0.67, "Hf": 0.0, "Pb": 0.28, "Ta": 0.02}, "lowest_empty_state_shares": {"Si": 0.01, "O": 0.38, "Hf": 0.03, "Pb": 0.56, "Ta": 0.01}, "threshold_shift_V": -0.592, "largest_force_left_eV_per_angstrom": 0.078, "dopants": {"Pb": {"effective_coordination_number": 3.44, "oxygen_bond_angstrom": 2.355, "share_of_its_oxygens_on_Si": 0.5, "share_of_its_oxygens_on_Hf": 0.44}, "Ta": {"effective_coordination_number": 3.94, "oxygen_bond_angstrom": 1.845, "share_of_its_oxygens_on_Si": 0.12, "share_of_its_oxygens_on_Hf": 0.5}}, "Si_O_Si_bridges": 43, "oxygens_on_one_Si": 10, "O_O_bonds": 0}, "structure_from_the_learned_potentials": {"cell_angstrom": [10.5, 10.5, 30.0], "elements": "Si O Si O O O O Si Si Si O Si Si O O O O O Si O O O Si Si O O Si O O Si Si O Si O O O O O Si O O Si O O O O O Si Si O O O O Si Si O O O O O O Si Si O O O O Si O Si O O O Hf Hf O Hf Hf O Hf Hf O O O O O O O O O Hf Hf Hf O O O O O O O Hf Hf Hf Hf O O O O Hf O O O Hf O O Hf O O O O O Hf O O O O O Hf O O O O Hf O Hf Hf Hf Hf O O O O O Hf Pb O Pb O Pb O Ta Pb O O O O O O Ta Pb O Pb O", "tags": "1111100100001101100111010101011000010011100001010010110000011100101110112221112112112111112221111212111212121111121222121121221211121111121112211111111111111111111", "positions_angstrom": [[7.262, 6.965, 9.894], [7.223, 9.358, 12.108], [1.408, 4.254, 10.618], [3.191, 1.46, 12.05], [7.181, 0.345, 9.82], [4.228, 0.771, 6.069], [3.615, 0.023, 8.424], [10.377, 6.933, 10.154], [8.544, 1.323, 6.185], [1.654, 8.799, 6.69], [7.317, 7.693, 6.166], [6.32, 3.353, 6.221], [6.375, 5.594, 12.594], [7.04, 3.094, 10.31], [10.498, 6.438, 8.61], [0.805, 6.433, 16.631], [6.627, 6.07, 11.078], [3.289, 8.769, 6.52], [4.272, 9.977, 7.039], [6.458, 8.354, 9.835], [0.729, 0.301, 12.279], [7.11, 6.575, 13.689], [1.027, 1.058, 5.901], [5.786, 3.092, 9.254], [3.034, 5.487, 8.086], [4.641, 2.114, 9.883], [7.544, 6.204, 6.809], [8.809, 7.147, 10.392], [8.376, 9.32, 8.05], [4.596, 1.298, 11.287], [7.119, 2.734, 11.93], [3.107, 3.1, 7.195], [0.102, 6.146, 7.031], [7.594, 2.522, 5.637], [7.888, 10.376, 5.769], [8.343, 1.894, 12.475], [9.104, 5.886, 6.502], [1.35, 9.315, 8.231], [1.648, 1.707, 12.492], [9.706, 0.004, 10.051], [0.53, 5.635, 10.961], [2.081, 4.222, 7.731], [1.308, 1.248, 7.506], [0.946, 4.78, 6.723], [2.177, 1.953, 5.122], [1.081, 3.027, 11.631], [8.712, 1.345, 7.83], [6.472, 9.682, 10.758], [7.343, 9.203, 6.77], [6.665, 4.953, 6.229], [5.682, 1.992, 12.283], [1.139, 9.95, 5.642], [4.95, 10.233, 11.051], [3.862, 5.506, 9.507], [8.544, 0.18, 8.954], [5.803, 9.532, 7.161], [6.145, 2.661, 7.7], [0.892, 7.412, 6.381], [7.179, 6.339, 8.388], [7.052, 4.136, 12.782], [1.276, 3.742, 9.084], [0.525, 10.024, 10.83], [2.012, 0.276, 8.618], [4.918, 3.121, 5.384], [2.962, 4.752, 10.74], [10.025, 1.533, 5.54], [1.728, 0.402, 10.156], [2.172, 6.44, 15.688], [5.154, 4.58, 9.237], [3.613, 2.255, 5.895], [4.052, 6.967, 10.084], [5.055, 7.27, 18.666], [1.973, 9.69, 23.029], [8.979, 8.018, 24.159], [0.24, 5.582, 22.551], [0.189, 6.35, 20.578], [8.98, 2.691, 21.926], [9.204, 2.766, 17.985], [8.988, 4.592, 23.056], [5.292, 2.876, 18.054], [5.402, 8.014, 20.477], [7.229, 6.773, 24.287], [5.44, 9.879, 19.314], [7.239, 1.098, 21.722], [5.477, 1.626, 23.733], [9.16, 4.515, 19.028], [0.334, 1.402, 18.06], [4.799, 5.569, 12.969], [5.435, 4.71, 18.974], [8.862, 5.162, 15.701], [3.72, 0.291, 23.566], [7.221, 0.29, 23.578], [5.476, 8.027, 24.152], [3.711, 8.998, 20.915], [1.982, 1.912, 20.049], [0.389, 3.796, 17.248], [8.992, 9.825, 19.27], [3.731, 9.213, 24.869], [8.92, 1.87, 19.863], [8.979, 1.622, 23.749], [0.206, 0.335, 19.829], [3.617, 5.666, 18.633], [3.715, 0.384, 19.829], [3.74, 5.585, 22.549], [7.245, 3.676, 21.512], [1.978, 1.626, 23.731], [3.588, 3.87, 17.426], [1.968, 7.119, 22.352], [7.371, 5.496, 18.609], [3.78, 1.145, 21.739], [7.266, 3.568, 17.746], [7.23, 8.915, 20.777], [1.99, 2.738, 21.974], [5.49, 4.599, 23.046], [9.05, 6.983, 18.552], [0.218, 0.288, 23.576], [5.47, 7.118, 22.347], [3.729, 6.771, 24.29], [7.111, 0.95, 17.81], [0.225, 9.208, 24.878], [9.145, 8.097, 15.327], [7.243, 0.288, 19.816], [7.219, 9.211, 24.878], [7.236, 6.306, 20.491], [1.988, 4.596, 23.048], [0.23, 6.767, 24.296], [5.531, 1.95, 19.904], [7.244, 5.583, 22.549], [0.226, 3.656, 21.55], [6.799, 6.652, 16.832], [1.703, 2.135, 14.036], [5.478, 9.691, 23.017], [0.312, 5.689, 18.537], [1.98, 9.885, 19.331], [1.989, 2.739, 18.196], [9.001, 7.91, 20.365], [5.491, 2.707, 21.924], [1.975, 8.022, 24.158], [1.978, 7.077, 18.76], [0.2, 8.945, 20.84], [0.164, 1.114, 21.732], [8.982, 7.115, 22.351], [8.973, 9.686, 23.032], [1.97, 8.013, 20.489], [8.654, 10.326, 13.373], [5.568, 2.465, 15.965], [3.32, 7.077, 12.152], [3.746, 3.675, 21.526], [0.528, 8.784, 16.347], [8.86, 2.164, 15.938], [7.994, 6.674, 15.358], [4.982, 8.226, 16.732], [2.1, 7.893, 14.974], [3.654, 1.44, 18.059], [3.551, 6.426, 16.62], [3.722, 6.344, 20.638], [2.135, 5.134, 14.716], [6.955, 10.466, 14.983], [7.127, 1.432, 16.02], [3.808, 3.585, 14.351], [0.579, 8.36, 10.766], [0.006, 3.751, 14.723], [1.916, 4.522, 19.202]]}, "structure_after_r2SCAN": {"cell_angstrom": [10.5, 10.5, 30.0], "elements": "Si O Si O O O O Si Si Si O Si Si O O O O O Si O O O Si Si O O Si O O Si Si O Si O O O O O Si O O Si O O O O O Si Si O O O O Si Si O O O O O O Si Si O O O O Si O Si O O O Hf Hf O Hf Hf O Hf Hf O O O O O O O O O Hf Hf Hf O O O O O O O Hf Hf Hf Hf O O O O Hf O O O Hf O O Hf O O O O O Hf O O O O O Hf O O O O Hf O Hf Hf Hf Hf O O O O O Hf Pb O Pb O Pb O Ta Pb O O O O O O Ta Pb O Pb O", "tags": "1111100100001101100111010101011000010011100001010010110000011100101110112221112112112111112221111212111212121111121222121121221211121111121112211111111111111111111", "positions_angstrom": [[7.257, 6.99, 9.879], [7.324, 9.42, 12.064], [1.399, 4.274, 10.603], [3.161, 1.467, 12.103], [7.172, 0.373, 9.795], [4.228, 0.771, 6.069], [3.615, 0.023, 8.424], [10.366, 6.937, 10.15], [8.544, 1.323, 6.185], [1.654, 8.799, 6.69], [7.317, 7.693, 6.166], [6.32, 3.353, 6.221], [6.312, 5.675, 12.537], [7.013, 3.115, 10.3], [10.498, 6.438, 8.61], [0.541, 6.564, 16.288], [6.595, 6.055, 11.004], [3.289, 8.769, 6.52], [4.272, 9.977, 7.039], [6.451, 8.38, 9.85], [0.7, 0.309, 12.273], [7.1, 6.706, 13.532], [1.027, 1.058, 5.901], [5.756, 3.089, 9.252], [3.034, 5.487, 8.086], [4.618, 2.111, 9.906], [7.544, 6.204, 6.809], [8.8, 7.168, 10.385], [8.376, 9.32, 8.05], [4.574, 1.316, 11.328], [7.081, 2.807, 11.922], [3.107, 3.1, 7.195], [0.102, 6.146, 7.031], [7.594, 2.522, 5.637], [7.888, 10.376, 5.769], [8.344, 2.034, 12.48], [9.104, 5.886, 6.502], [1.35, 9.315, 8.231], [1.596, 1.73, 12.496], [9.709, 0.012, 10.042], [0.502, 5.634, 10.951], [2.081, 4.222, 7.731], [1.308, 1.248, 7.506], [0.946, 4.78, 6.723], [2.177, 1.953, 5.122], [1.071, 3.032, 11.592], [8.712, 1.345, 7.83], [6.491, 9.72, 10.759], [7.343, 9.203, 6.77], [6.665, 4.953, 6.229], [5.676, 2.02, 12.294], [1.139, 9.95, 5.642], [4.969, 10.252, 11.107], [3.854, 5.518, 9.504], [8.544, 0.18, 8.954], [5.803, 9.532, 7.161], [6.145, 2.661, 7.7], [0.892, 7.412, 6.381], [7.179, 6.339, 8.388], [6.949, 4.206, 12.772], [1.275, 3.742, 9.075], [0.52, 10.026, 10.827], [2.012, 0.276, 8.618], [4.918, 3.121, 5.384], [2.945, 4.781, 10.729], [10.025, 1.533, 5.54], [1.732, 0.396, 10.158], [1.877, 6.621, 15.325], [5.127, 4.573, 9.223], [3.613, 2.255, 5.895], [4.048, 6.996, 10.03], [4.65, 7.48, 18.311], [1.617, 9.862, 22.69], [8.623, 8.19, 23.82], [-0.116, 5.754, 22.212], [-0.147, 6.52, 20.226], [8.626, 2.864, 21.599], [8.881, 2.919, 17.669], [8.633, 4.764, 22.718], [4.96, 3.02, 17.735], [5.037, 8.189, 20.135], [6.874, 6.945, 23.948], [5.088, 10.052, 19.01], [6.887, 1.272, 21.389], [5.121, 1.798, 23.395], [8.849, 4.656, 18.711], [-0.005, 1.543, 17.735], [4.746, 5.749, 12.922], [5.096, 4.879, 18.615], [8.678, 5.34, 15.63], [3.364, 0.463, 23.227], [6.865, 0.462, 23.239], [5.121, 8.199, 23.814], [3.35, 9.173, 20.598], [1.633, 2.08, 19.72], [0.078, 3.926, 16.914], [8.64, 9.978, 18.938], [3.376, 9.385, 24.53], [8.577, 2.021, 19.538], [8.624, 1.794, 23.41], [-0.153, 0.495, 19.511], [3.285, 5.832, 18.28], [3.36, 0.549, 19.514], [3.384, 5.757, 22.21], [6.89, 3.852, 21.173], [1.623, 1.798, 23.392], [3.257, 4.014, 17.056], [1.612, 7.292, 22.014], [7.054, 5.618, 18.287], [3.422, 1.326, 21.411], [6.936, 3.706, 17.424], [6.881, 9.071, 20.444], [1.636, 2.911, 21.646], [5.134, 4.771, 22.707], [8.729, 7.133, 18.19], [-0.137, 0.46, 23.238], [5.114, 7.291, 22.008], [3.373, 6.943, 23.951], [6.752, 1.11, 17.499], [-0.131, 9.38, 24.539], [8.97, 8.332, 15.196], [6.893, 0.445, 19.498], [6.863, 9.383, 24.539], [6.9, 6.466, 20.142], [1.633, 4.768, 22.709], [-0.126, 6.94, 23.957], [5.177, 2.12, 19.588], [6.889, 5.755, 22.21], [-0.13, 3.83, 21.22], [6.499, 6.811, 16.569], [1.525, 2.218, 14.018], [5.123, 9.863, 22.678], [-0.016, 5.835, 18.177], [1.624, 10.048, 19.01], [1.658, 2.884, 17.86], [8.651, 8.068, 20.016], [5.135, 2.882, 21.601], [1.62, 8.194, 23.819], [1.632, 7.261, 18.402], [-0.157, 9.112, 20.514], [-0.187, 1.288, 21.401], [8.626, 7.287, 22.012], [8.617, 9.858, 22.693], [1.613, 8.174, 20.15], [8.644, 10.443, 13.4], [5.223, 2.58, 15.664], [3.303, 7.265, 12.064], [3.391, 3.854, 21.193], [0.38, 8.966, 16.23], [8.539, 2.314, 15.64], [7.86, 6.874, 15.241], [4.677, 8.347, 16.327], [1.858, 8.126, 14.719], [3.316, 1.589, 17.74], [3.258, 6.537, 16.256], [3.371, 6.516, 20.289], [1.838, 5.391, 14.271], [6.715, 10.56, 14.745], [6.804, 1.576, 15.707], [3.545, 3.812, 14.235], [0.574, 8.364, 10.756], [-0.335, 3.854, 14.416], [1.596, 4.687, 18.844]]}, "run_times": ["melt and quench of 2 cells with the learned potential PET-MAD, 64 runs (163 atoms): 2,686 to 6,185 s each on 4 vCPUs (AMD EPYC).", "r²SCAN relaxation, 128 runs (163 atoms): 104 to 767 s each on 16 vCPUs (AMD EPYC, Intel Xeon).", "HSE06 single point, 4 runs (163 atoms): 394 to 766 s each on 16 vCPUs (AMD EPYC, Intel Xeon)."]}